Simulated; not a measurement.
{"formula": "YAl3(BO3)4", "space_group": "R32", "property": "surface energy and band edges", "of": {"face": "(1 1 -2 3)", "terminations": ["O, with half a plane of O at 0.15 Å, Y (out of YO) at 0.35 Å, half a plane of B at 0.47 Å, half a plane of O at 0.74 Å, half a plane of O at 1.02 Å, AlBO (out of Al2BO) at 1.23 Å, O (out of 3 O) at 1.81 Å and O at 2.14 Å beneath it as cut", "2 O (out of 3 O), with B at 0.32 Å, Al (out of Al2BO) at 0.44 Å, half a plane of O at 0.78 Å, half a plane of O at 0.95 Å, Al at 1.15 Å, half a plane of B at 1.27 Å, O (out of YO) at 1.46 Å, half a plane of O at 1.58 Å and 3 O at 2.11 Å beneath it as cut"]}, "method": {"name": "r²SCAN on a slab, with HSE06 for the band edges that are marked so", "program": "dft", "known_error": "In our tests on ten faces, ionisation energies were on average 0.4 eV off in HSE06 and 0.8 in r²SCAN, and up to 1.1 and 1.7 too low (MgO), and seven faces' affinities 0.3 and 0.4 eV off on average, and up to 0.9 and 1.2; the surface energy is untested."}, "notes": ["The band edges are the crystal's own, and leave out the face's states in the gap, which either side may hold.", "The cut isn't flat, but goes round some atoms.", "The cut breaks 10.7 Al–O (1.86 to 1.93 Å) and 3.6 Y–O (2.32 Å) bonds per nm², for the two new faces together.", "The slab's two sides differ, so its energy and stress are their means, and any pair of numbers is in the order of the terminations.", "The slab is bare and stoichiometric. A learned potential (PET-OMat) chose its cut and starting positions, from which r²SCAN relaxed it, with its middle held. A reconstruction may have been missed.", "The remaining notes are on the crystal's structure and ground state.", "The gap in r²SCAN is typically 20 to 30% too narrow, by our tests."], "caution": "Some of these results are doubtful; see the notes after them.", "values": {"mean_surface_energy_J_per_m2": 1.22, "ionisation_energy_eV": [7.48, 7.72], "electron_affinity_eV": [1.38, 1.62], "ionisation_energy_hse06_eV": [8.37, 8.61], "electron_affinity_hse06_eV": [1.0, 1.24], "filled_surface_states_above_valence_top_eV": 0.95, "empty_surface_states_below_conduction_bottom_eV": 0.62, "mean_tensile_surface_stress_averaged_over_directions_N_per_m": 1.5, "outer_atoms_move_out_from_slab_middle_A": [{"O": 0.15}, {"O": {"least": -0.15, "greatest": -0.05}}]}, "structure": {"cell": {"a": 9.286, "c": 7.225}, "sites": [["Y", "3a", 0, 0, 0], ["Al", "9d", 0.4442, 0, 0], ["B", "3b", 0, 0, 0.5], ["B", "9e", 0.557, 0, 0.5], ["O", "9e", 0.1488, 0, 0.5], ["O", "9e", 0.4087, 0, 0.5], ["O", "18f", 0.0331, 0.816, 0.1881]], "relaxed_in": "r²SCAN", "starting_structure": "a calculated one from the Materials Project", "slab": {"atoms": 160, "thickness_A": 17.1, "surface_cell": {"a": 5.88, "b": 14.39, "gamma": 84.2}}}, "ground_state": {"method": "r²SCAN", "program": "dft", "energy_above_hull_meV_per_atom": 0, "magnetic_order": "none"}, "notes_on_the_results": {"notes": ["The gap is wider than any in our tests, so the band edges may be off by more than in those.", "The surface stress isn't converged with thickness: a thinner slab gives 1.8 N/m.", "Another cut of this face gives 1.29 J/m², as the mean of its two sides."]}, "run_times": {"this_property": ["The learned potential PET-OMat, first guess at the structure, which DFT may not use (20 atoms): 11 s on 4 vCPUs (AMD EPYC).", "The learned potential PET-OMat, screening and relaxations of candidate slabs, 4 runs: from 2.3 min (at most 128 atoms, 1 face) to 12 min (at most 128 atoms, 12 faces) on 16 vCPUs (AMD EPYC), summing to 26 min.", "r²SCAN single point, 16 runs (cell with vacuum): from 12 s (40 atoms, 9 k-points) to 1.8 min (160 atoms, 8 k-points) on 16 vCPUs (AMD EPYC), summing to 12 min.", "r²SCAN single point, 3 runs (20 atoms): from 15 s (80 k-points) to 24 s (96 k-points) on 4 vCPUs (AMD EPYC), summing to 63 s.", "r²SCAN relaxation in a fixed cell, 8 runs (cell with vacuum): from 17 s (40 atoms, 9 k-points, 5 steps) to 2.3 min (160 atoms, 6 k-points, 6 steps) on 16 vCPUs (AMD EPYC), summing to 8.2 min.", "r²SCAN single point with band energies, 4 runs (cell with vacuum): from 49 s (60 atoms, 16 k-points, bands at 38 k-points) to 3.2 min (160 atoms, 8 k-points, bands at 22 k-points) on 16 vCPUs (AMD EPYC), summing to 9.8 min.", "r²SCAN single point with band energies, 2 runs (20 atoms, bands at 1 k-point): 8 s (28 k-points) and 9 s (54 k-points) on 4 vCPUs (AMD EPYC).", "HSE06 single point with band energies (20 atoms, 28 k-points, bands at 4 k-points): 20 s on 16 vCPUs (AMD EPYC).", "HSE06 single point, 4 runs (cell with vacuum): from 5.7 min (40 atoms, 9 k-points) to 21 min (80 atoms, 6 k-points) on 16 vCPUs (AMD EPYC), summing to 56 min.", "Together these used 30 vCPU-hours.", "These runs were for 4 cuts of its faces together."]}}